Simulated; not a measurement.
{"fragment": "cyclo[CH2CH2CH2CHCH2CH2CHCH]", "formula": "C8H13", "face": "Ir(111)", "about": "Part of a network of reactions for the thermal atomic layer deposition of Ir on itself. The slab was cut from the crystal at rev-vdW-DF2's lattice (a = 3.859 Å), and is 11.1 Å thick, with its lowest 67% of atoms held. In rev-vdW-DF2's tests of this slab with Cl, CO and an adatom, a finer k-mesh than the energies' moved an energy of adsorption by up to 0.02 eV (1.0%), a wider cell (where the site was the same) by 0.05 eV (2.3%), and more held layers by 0.06 eV (2.9%), where the percentages are of those energies' mean size.", "method": "Plane-wave PAW DFT. rev-vdW-DF2 made the structures and vibrations, from starts that learned potentials proposed, and r²SCAN+rVV10, optB88-vdW and RPBE are single points on those structures. optB88-vdW is close kin to rev-vdW-DF2, so their agreement shows little, and RPBE has no dispersion, so it binds large fragments too weakly. A star marks what is adsorbed. Each fragment is alone in its cell on a clean face, where a film that grows is crowded and rough. Energies are electronic, with no zero-point energy unless they say so. The slab is Ir96, with its lowest 64 atoms held, in a cell of 1.03 nm² by 30 Å, with a dipole correction. Its k-mesh is 2×2 shifted for structures and 3×3 shifted for energies, which are extrapolated from a Gaussian smearing of 0.2 eV. Each energy had a search for lower electronic states. rev-vdW-DF2's also tested for a magnet, and the other methods have spin only where it found one. Free molecules and solids were relaxed in rev-vdW-DF2 too, in cells and meshes of their own, and each method has one cutoff for them and the slab. Atoms count as bonded within 1.22 times the sum of their covalent radii plus 0.1 Å, and hollows of different stacking aren't told apart. Wavenumbers are with the slab held still, so by the reduced mass the stretch of a bond to one of its atoms is too low, by up to about half where that atom is much the lighter.", "search": "The learned potential PET-MAD relaxed 64 starts, which were made by docking it at random sites. It then tried 32 changes to the lowest. Another learned potential relaxed 96 more starts. DFT relaxed 3 of the proposed structures.", "known_errors": ["Against 9 binding energies of H, O and small molecules on Ru, Rh and Ir, derived from measurements, the mean absolute error was 0.33 eV (29% of the mean size) in rev-vdW-DF2, 0.49 (43%) in r²SCAN+rVV10, 0.33 (29%) in optB88-vdW and 0.29 (25%) in RPBE. In rev-vdW-DF2, all of them were too strong. RPBE's error is mostly that of NH₃ and two alkanes, which it binds too weakly or not at all. In rev-vdW-DF2, 7 differences between them of over 0.2 eV (0.61 on average) were 25% off, and 100% had the right sign. So rev-vdW-DF2 missed our pass mark (0.2 eV and 25%, with differences under 50% off and 85% right in sign). Trends between faces are barely tested. No measured case had a halogen, a precursor or a large ligand, or was on Mo or a compound.", "A random 75 early fragments were searched again, about three times as hard and from another seed. In rev-vdW-DF2 that found a state over 0.1 eV lower (3% of a mean formation energy) in 6 of them, by at most 0.8 eV. The larger ones among them had had about 50 to 65 starts on PET-MAD, where later ones have 112."], "first_starts_that_became_something_else_on_PET-MAD": {"[CH]1[CH2][CH2][CH]2[CH2][CH2][CH2][CH]12*": 4, "cyclo[CCH2CH2CHCH2CH2CH2CH]* + H*": 4, "cyclo[CCH2CH2CH2CH2CH2CH2CH]*": 4, "cod* + H*": 2}, "formation_energy_eV": {"reaction": "8 CH4(g) → cyclo[CH2CH2CH2CHCH2CH2CHCH]* + 9.5 H2(g)", "rev-vdW-DF2": 5.66, "r²SCAN+rVV10": 6.16, "optB88-vdW": 5.71, "RPBE": 8.97, "range": "3.31 eV, 50% of their mean size (0.50 eV without RPBE)", "signs": "agree"}, "in_rev-vdW-DF2": {"bonded": "C to 1 Ir (×3)", "bonds_to_the_slab_Å": {"C1–Ir(s)": [2.16], "C3–Ir(s)": [2.15], "C14–Ir(s)": [2.14]}, "own_bonds_Å": {"C1–C3": 1.52, "C3–C5": 1.53, "C5–C8": 1.52, "C8–C11": 1.52, "C11–C14": 1.53, "C14–C16": 1.52, "C1–C19": 1.52, "C16–C19": 1.52}, "bader_charge_e": -0.15, "bader_charges_e": {"C1": -0.09, "C3": -0.1, "C5": 0.05, "C8": 0.04, "C11": 0.04, "C14": -0.11, "C16": 0.04, "C19": 0.05}, "work_function_eV": {"clean": 5.75, "with_it": 4.55}, "d_band_centre_of_the_bonded_atoms_when_clean_eV": -2.13, "largest_move_of_a_slab_atom_Å": 0.13, "wavenumbers_cm-1": "80 102 129 173 212 243 254 317 334 357 400 437 503 526 576 600 707 760 791 800 824 865 912 939 970 1004 1009 1015 1082 1096 1112 1124 1132 1157 1185 1222 1238 1246 1257 1272 1307 1320 1331 1341 1345 1348 1375 1394 1396 1420 2475 2524 2552 2858 2866 2873 2879 2886 2905 2917 2938 2947 2950", "poses_and_their_eV_above_it_on_the_structures_mesh": [["C to 1 Ir (×3)", 0.0], ["C to 1 Ir (×2); C to 2 Ir; H to 1 Ir (×2)", 0.24], ["C to 1 Ir (×3)", 0.31]], "structure_Å": "C1 0.00 0.00 2.18; H2 0.70 0.82 2.40; C3 0.79 -1.30 2.18; H4 1.85 -1.03 2.33; C5 0.51 -2.41 3.19; H6 1.44 -3.01 3.25; H7 0.41 -1.94 4.19; C8 -0.62 -3.41 3.02; H9 -0.49 -4.21 3.78; H10 -0.45 -3.96 2.04; C11 -2.07 -2.96 3.07; H12 -2.69 -3.85 2.86; H13 -2.31 -2.66 4.11; C14 -2.56 -1.84 2.15; H15 -3.67 -2.03 2.04; C16 -2.52 -0.44 2.76; H17 -3.18 -0.43 3.65; H18 -3.04 0.28 2.06; C19 -1.18 0.16 3.13; H20 -1.33 1.24 3.31; H21 -0.87 -0.26 4.11; Ir(s) -0.44 0.46 0.11; Ir(s) 0.90 -1.90 0.11; Ir(s) -1.88 -1.91 0.11"}, "run_times": ["a search for a fragment's poses with the learned potential PET-MAD (117 atoms): 341 s on 16 vCPUs (AMD EPYC).", "relaxations with a learned potential, and not DFT (117 atoms): 14 s on one shared H100.", "rev-vdW-DF2 relaxation of a slab, 4 runs (96 to 117 atoms): 58 to 126 s each on 16 vCPUs (AMD EPYC).", "rev-vdW-DF2 single point on a slab, with a search for lower electronic states, 3 runs (96 to 117 atoms): 37 to 456 s each on 16 vCPUs (AMD EPYC).", "r²SCAN+rVV10 single point on a slab, with a search for lower electronic states, 2 runs (96 to 117 atoms): 232 to 276 s each on 16 vCPUs (AMD EPYC).", "optB88-vdW single point on a slab, with a search for lower electronic states, 2 runs (96 to 117 atoms): 70 to 71 s each on 16 vCPUs (AMD EPYC).", "RPBE single point on a slab, with a search for lower electronic states, 2 runs (96 to 117 atoms): 52 to 55 s each on 16 vCPUs (AMD EPYC).", "rev-vdW-DF2 force constants of an adsorbate by finite differences in the DFT code, 4 runs (117 atoms): 676 to 717 s each on 16 vCPUs (AMD EPYC)."]}